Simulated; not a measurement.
{"formula": "Cs6InAs3", "space_group": "P2_1/m", "property": "lattice thermal conductivity", "of": {"temperature_K": 600}, "method": {"name": "the phonons' Boltzmann equation with three-phonon, four-phonon and isotope scattering, and wave-like tunnelling between branches, on forces from r²SCAN+rVV10", "program": "The DFT code, phono3py 4.13 and FourPhonon 1.3, with our own scripts for the force constants", "known_error": "In our tests near 300 K, some in PBEsol, crystals that were too anharmonic for this method or had imaginary modes came out at 0.3 to 4 times the measured value."}, "notes": ["An element's sites are numbered in the order in which the structure lists them.", "Wavevectors q are in the reciprocal axes of the conventional cell.", "The remaining notes are on the crystal's structure and ground state.", "The gap in r²SCAN+rVV10 is typically 20 to 30% too narrow, by our tests."], "caution": "Some of these results are doubtful; see the notes after them.", "values": {"conductivity_W_per_m_K": null}, "structure": {"cell": {"a": 10.403, "b": 6.306, "c": 12.141, "beta": 101.38}, "sites": [["Cs", "2e", 0.0389, 0.25, 0.0748], ["Cs", "2e", 0.055, 0.25, 0.4529], ["Cs", "2e", 0.3718, 0.25, 0.985], ["Cs", "2e", 0.3852, 0.25, 0.3261], ["Cs", "2e", 0.4055, 0.25, 0.6374], ["Cs", "2e", 0.7443, 0.25, 0.2163], ["In", "2e", 0.8285, 0.25, 0.7225], ["As", "2e", 0.0824, 0.25, 0.7712], ["As", "2e", 0.6872, 0.25, 0.8808], ["As", "2e", 0.71, 0.25, 0.5119]], "relaxed_in": "r²SCAN+rVV10", "starting_structure": "a measured one from the Crystallography Open Database"}, "ground_state": {"method": "r²SCAN+rVV10", "program": "dft", "energy_above_hull_meV_per_atom": 0, "magnetic_order": "none"}, "notes_on_the_results": {"notes": ["The conductivity isn't settled, since in displacements as large as thermal motion's at 600 K the cubic forces are 36.8% of the harmonic ones, and we trust force constants of the lattice at rest only up to 30%. The fitted force constants give no imaginary phonon.", "Its phonons' widths are on average 11.5% of their frequencies, where we trust this perturbation theory only up to 8%. Without four-phonon scattering, whose calculated rates are unsure once they are so high, the mean width would be 7.4%. The solution itself came to 0.25 W/(m K), as a mean over directions. That and the figures below may be far off, and count as no values. In our tests, crystals that were too anharmonic mostly came out at 0.4 to 0.9 times their measured conductivities, but CuI at 4 times. The force constants were fitted to the forces in 70 randomly displaced supercells, with Born charges found by perturbation theory with r²SCAN.", "By direction, the solution came to 0.24 W/(m K) along a, 0.26 along b and 0.23 along c, and its principal values are 0.23, 0.25 and 0.26. The lowest lies 26° from c.", "The heat capacity is 1.06 MJ/(m³ K). In displacements as large as classical thermal motion's, the cubic forces are 37% of the harmonic ones. The strongest bonds set that figure, which says little of a loosely held atom. Over all the modes, most of which carry little heat, the phonons' widths are on average 11.5% of their frequencies, and would be 7.4% without four-phonon scattering. Four-phonon collisions make 22% of the scattering of those that carry the heat.", "Half of the heat is carried by phonons below 18 cm⁻¹, and nine tenths below 71, in a spectrum that reaches 223 and whose widest gap runs from 110 to 174. Half is carried by free paths of over 5.7 nm, in modes that hold 0.58% of the heat capacity. Half is carried by phonons that are faster than 1.2 km/s, and half by those that live longer than 4.1 ps. These medians follow whichever modes still carry the heat, so more scattering can raise them.", "By frequency, in steps of 20 cm⁻¹ from zero, the shares of the heat are 57, 21, 8, 5, 3, 0, 0, 0, 0 and 1%, with 4% above 200. By branch, counted from the lowest at each wavevector, the first 6 carry 22, 24, 23, 2, 2 and 1%, and the other 54 together 26%.", "These are the 8 modes with the largest shares of the heat on this mesh of 315 wavevectors, each with its number of equivalent wavevectors, its frequency, speed and lifetime, and their joint share: branch 3 at q = (0, 1/9, 1/5), ×4, 20 cm⁻¹, 2.2 km/s, 6.2 ps, 3.2%; branch 3 at q = (0, 0, 1/5), ×2, 14 cm⁻¹, 2.4 km/s, 9.1 ps, 3.1%; branch 3 at q = (1/7, 0, 0), ×2, 11 cm⁻¹, 2.4 km/s, 11 ps, 2.8%; branch 3 at q = (1/7, 1/9, 0), ×4, 18 cm⁻¹, 2.2 km/s, 5.4 ps, 2.7%; branch 3 at q = (0, 1/9, 0), ×2, 15 cm⁻¹, 2.5 km/s, 6.3 ps, 2.5%; branch 2 at q = (0, 0, 1/5), ×2, 9 cm⁻¹, 1.6 km/s, 15 ps, 2.3%; branch 3 at q = (1/7, 0, −1/5), ×2, 17 cm⁻¹, 2.4 km/s, 6.5 ps, 2.1%; branch 2 at q = (0, 1/9, 0), ×2, 8 cm⁻¹, 1.4 km/s, 17 ps, 2.0%. The modes nearest Γ also stand for the longer waves that the mesh misses, so their shares, and those of the lowest frequencies, depend on the mesh. The four-phonon rates are sampled at random, so the lifetime and share of a mode that is scattered mostly that way can be far off.", "It would be 16% higher without four-phonon scattering, the same with one isotope of each element, and the same by relaxation times. Tunnelling between modes gives 56% of it, or 0.14 W/(m K), which is left out of the shares of the heat above. Our own correction for the longest sound waves, which phono3py's mesh samples poorly, gives 7% of the conductivity. In grains of 100 nm, whose walls scatter every phonon, it is 0.24 W/(m K), or 96% as much. That includes 0.14 W/(m K) of tunnelling, which was calculated again with the walls' scattering added to the modes' widths. Of the heat in those grains, tunnelling aside, half is carried below 20 cm⁻¹ and nine tenths below 74, and the lowest three branches carry 66%. With tunnelling, the conductivity within such a grain is 0.23 W/(m K) along a, 0.25 along b and 0.22 along c. Tunnelling isn't calculated again for the mean values without four-phonon scattering and with one isotope of each element, but is held at 0.14 W/(m K).", "By the fitted force constants, the lowest optical mode at Γ is 27 cm⁻¹, moving the atoms mostly along b, with 71% of its kinetic energy on Cs (44% on Cs6 and 14% on Cs3) and 29% on As (19% on As1); and the lowest mode of the waves that double the cell, at q = (1/2, 0, 0), is 16 cm⁻¹, moving the atoms mostly along b, with 70% of its kinetic energy on Cs (26% on Cs3 and 20% on Cs6) and 27% on As (13% on As2). Under 40 cm⁻¹ the fit can be off by tens of cm⁻¹, and can hide a weak instability. A mode can be low because its atoms are heavy, so these shares needn't show which atom is held most loosely.", "At 600 K its phonons are strongly damped. Heat then also shifts their frequencies, which is left out, and can change the value by a third or more.", "A separate calculation of its harmonic spectrum, by frozen waves, found no imaginary mode at its own wavevectors."]}, "run_times": {"this_property": ["Drawing of randomly displaced supercells: 2 s on 4 vCPUs (AMD EPYC).", "r²SCAN+rVV10 single point, 74 runs: from 19 s (80 atoms, 3 k-points) to 1.9 min (100 atoms, 2×2×2 k-mesh) on 16 vCPUs, summing to 52 min.", "r²SCAN DFPT permittivity and Born charges with their ground state (20 atoms, 32 k-points, further k-points of its own for the field's response): 5.0 min on 16 vCPUs (Intel Xeon).", "phono3py and FourPhonon, phonon Boltzmann transport with three-phonon scattering and randomly sampled four-phonon processes, after a fit of force constants to given forces (20 atoms, 315 three-phonon q-points): 5.3 min on 16 vCPUs (AMD EPYC).", "Together these used 17 vCPU-hours."]}}